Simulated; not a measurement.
{"formula": "ScPuO5", "space_group": "C2/c", "property": "magnetic ordering temperature, exchange couplings and magnons", "method": {"name": "r²SCAN+U (U = 1 eV on Pu) fit to collinear orders' energies, with a classical Monte Carlo", "program": "The DFT code and UppASD 6.0.2", "known_error": "Our tests had too few crystals with such spins to give its error."}, "notes": ["The couplings are from the energies of collinear orders, with the relaxed crystal held. 19 runs were made, in cells of up to 28 atoms. The k-meshes have 30 to 60 points.", "The Curie–Weiss temperature is much rougher than an ordering temperature, and can have the wrong sign where couplings compete.", "With the same couplings, quantum spins S would have mean-field and Curie–Weiss temperatures (S + 1)/S times as large as these classical ones.", "With a U the couplings and magnons may still be too strong. Classical spins order too low, which can hide that in the temperature.", "The remaining notes are on the crystal's structure and ground state.", "With spin–orbit coupling a gap in r²SCAN+U is usually too narrow, so it needn't be nearer the real one than the gap without.", "r²SCAN+U can choose the wrong magnetic order, or give one to a crystal that really has none."], "caution": "Some of these results are doubtful; see the notes after them.", "values": {"neel_temperature_K": null}, "structure": {"cell": {"a": 8.884, "b": 6.2, "c": 7.963, "beta": 117.31}, "sites": [["Sc", "4e", 0, 0.4674, 0.25], ["Pu", "4a", 0, 0, 0], ["O", "4e", 0, 0.1374, 0.25], ["O", "8f", 0.0161, 0.3046, 0.9495], ["O", "8f", 0.2353, 0.0228, 0.6276]], "relaxed_in": "r²SCAN+U (U = 1 eV on Pu)", "starting_structure": "a calculated one from the Alexandria database"}, "ground_state": {"method": "r²SCAN+U", "program": "dft", "energy_above_hull_meV_per_atom": 193, "magnetic_order": "antiferromagnetic"}, "notes_on_the_results": {"notes": ["Because of the f moments of Pu, none of the figures below is given as a value.", "They are fitted to E = −Σ J e·e over pairs of unit vectors, so a positive J favours parallel spins. There are 9 couplings, out to 8.0 Å, which take in those of longer bonds. Of the couplings, 2 are too small to tell from none, and taken as none. The fit has no separate term for 2 bonds within that reach, the shortest at 7.84 Å, so their couplings are either missing or taken in by others. The fit misses the energies by 0.00 meV per spin, where those energies span 3.3 meV per spin. The spins are Pu 1.0 μB, by the orders' net moments. Spin–orbit coupling is left out, and the functional describes the f moments of Pu badly, so what follows may be far from the truth.", "The chief couplings in meV, each with the first atom's number of such neighbours and how their spins lie: Pu–Pu −0.71 (2 at 3.98 Å, opposed), +0.04 (4 at 5.38 Å, half opposed), +0.04 (2 at 5.42 Å, half opposed), +0.02 (2 at 5.42 Å, half opposed), −0.89 (2 at 6.20 Å, opposed), −0.17 (4 at 7.37 Å, parallel), +0.02 (2 at 7.96 Å, parallel).", "All of one atom's couplings add up to: Pu +2.56 meV. In such a sum each counts as positive where it favours this order. In the model, parallel spins lie 3.1 meV per spin above this order, with the structure held.", "This order isn't quite stable in the model, but cooling it in UppASD finds nothing that is lower by a thousandth of its energy.", "In a classical Monte Carlo (UppASD) it orders at 3.5 K, against 9.9 K in mean field. In one direction its order has next to no stiffness, since its layers or chains are hardly coupled or since couplings cancel, and a lone layer or chain of such spins never quite orders. So the Monte Carlo's figure is only an estimate: the temperature at which the order spreads across the finite sample that was simulated, or across one of its layers. Whether and where the real crystal orders would depend on its anisotropy and on quantum fluctuations, which are left out. The Curie–Weiss temperature is −14 K for these classical spins.", "Magnons, by UppASD's linear spin-wave theory without anisotropy: their band is 5.5 meV wide, and long waves travel at 3.4 km/s in the fastest direction. The long waves' speed in the slowest direction couldn't be settled.", "The remaining notes are on the crystal's structure and ground state.", "The ground state's moments on plutonium are the spins alone, without the orbital moments that spin–orbit coupling brings. The real moments on plutonium, and their order, may be quite different, or they may vanish."]}, "run_times": {"this_property": ["r²SCAN+U single point, 18 runs (spin-polarised): from 13 s to 75 s (both of those: 28 atoms, 30 k-points) on 16 vCPUs, summing to 11 min.", "r²SCAN+U single point (14 atoms, 60 k-points, spin-polarised): 58 s on 4 vCPUs (Intel Xeon).", "UppASD, classical Heisenberg Monte Carlo temperature scan with the model's ground state and spin waves (4 spins and 36 couplings per cell, supercells of some thousands of spins): 56 s on 16 vCPUs (AMD EPYC).", "Together these used 3.1 vCPU-hours."]}}